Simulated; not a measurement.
{"formula": "AgIn2AsS2", "space_group": "I-4m2", "property": "effective masses", "method": {"name": "r²SCAN+rVV10 without spin–orbit coupling or phonons, as the bare bands' conductivity masses, averaged over each edge's carriers at 300 K", "program": "The DFT code and BoltzTraP2 26.3.1"}, "notes": ["A carrier's mass is the harmonic mean over directions.", "The distance to the next band is the least at one k-point, among the states within 0.1 eV of the edge.", "A density-of-states mass gives the effective density of states at 300 K, and can lie under the conductivity mass where a band isn't parabolic.", "Spin–orbit coupling on its heavy atoms can change the masses markedly.", "Spin–orbit coupling splits a degenerate valence top, and can make the holes' density-of-states mass lighter.", "The remaining notes are on the crystal's structure and ground state.", "r²SCAN+rVV10 puts Cu's and Ag's filled d levels too high, so such a compound's gap is typically 0.6 to 1.1 eV too narrow, and can close."], "caution": "Some of these results are doubtful; see the notes after them.", "values": {"electron_mass_mₑ": 0.07, "electron_masses_by_direction_mₑ": {"in the ab plane": 0.061, "along c": 0.097}, "electron_density_of_states_mass_mₑ": 0.061, "effective_density_of_conduction_states_at_300_K_per_cm3": 3.8e+17, "conduction_bottom_at": "Γ", "distance_to_the_next_conduction_band_eV": 2.14, "hole_mass_mₑ": 0.64, "hole_masses_by_direction_mₑ": {"in the ab plane": 0.57, "along c": 0.85}, "hole_density_of_states_mass_mₑ": 1.4, "effective_density_of_valence_states_at_300_K_per_cm3": 4e+19, "valence_top_at": "Γ", "distance_to_the_next_valence_band_eV": 0.0}, "structure": {"cell": {"a": 4.152, "c": 17.769}, "sites": [["Ag", "2a", 0, 0, 0], ["In", "4e", 0, 0, 0.3378], ["As", "2c", 0, 0.5, 0.25], ["S", "4f", 0, 0.5, 0.5826]], "relaxed_in": "r²SCAN+rVV10", "starting_structure": "a calculated one, made by putting other elements into a structure from the Materials Project or the Crystallography Open Database and relaxing it with the learned potential PET-OMat"}, "ground_state": {"method": "r²SCAN+rVV10", "program": "dft", "energy_above_hull_meV_per_atom": 54, "magnetic_order": "none"}, "notes_on_the_results": {"notes": ["Two bands meet at the valence top.", "The gap of these bands, 0.24 eV, is well under HSE06's with spin–orbit coupling, 0.77, so a light band's mass is probably too light."], "on_the_method": {"known_error": "These bands' gap is far from HSE06's, which our tests don't cover, and a light band's mass can then be off by a factor of two or more."}}, "run_times": {"this_property": ["r²SCAN+rVV10 single point with band energies, 3 runs (6 atoms, 144 k-points): from 16 s (bands at 48 k-points) to 27 s (bands at 142 k-points) on 4 vCPUs (AMD EPYC), summing to 65 s.", "r²SCAN+rVV10 single point with band energies, 3 runs (6 atoms, 144 k-points): from 12 s (bands at 235 k-points) to 21 s (bands at 320 k-points) on 16 vCPUs (AMD EPYC), summing to 53 s.", "BoltzTraP2, band interpolation and Boltzmann transport (6 atoms, 4 bands, 527 irreducible k-points): 11 s on 4 vCPUs (AMD EPYC).", "Together these used 19 vCPU-minutes."]}}